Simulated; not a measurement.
{"property": "XPS core-level shifts at a defect", "host": "germanium", "formula": "Ge", "space_group": "Fd-3m", "defect": "a vacancy of Ge next to an interstitial F", "symbol": "v_Ge–F_i(+1)", "charge": 1, "series": ["Core-level shifts of F in germanium", "Core-level shifts of the host's atoms around an interstitial guest next to a vacancy of Ge in germanium"], "method": "Every value is calculated by DFT, and not measured, in the plane-wave PAW program VASP 6.6.1. The cell has 216 sites, on the measured lattice (at 298 K, doi:10.1107/S0021889875010965), with one mean-value k-point, a cutoff of 410 eV, a finer grid for the density than usual and the PAW files F and Ge_GW. The Ge that gets a hole has Ge_d_GW instead, whose d shell is in the valence, both with the hole and without, but not in the relaxation or the table of atoms. The start is the lowest state of this charge in an earlier search of many sites, shapes and spins, in r²SCAN and HSE06. Its relaxation is in the meta-GGA r²SCAN, as a closed shell. That state's bonds, charges and core levels are used to choose at most three atoms, within 5.5 Å of the defect. On that structure, r²SCAN, the screened hybrid HSE06 and the GGA PBEsol give each one's binding energy as the difference of two total energies (ΔSCF), without and with a whole core hole. Its electron leaves the cell, the valence electrons relax, and the atoms and the other core electrons are held. The hole has no spin, and there is no spin–orbit coupling. Such an energy holds a constant of the PAW file, so only its shift is given, from a reference in the same supercell. Our own code aligns each cell with the perfect one by its far atoms' core levels, and takes out the potential of a charged defect's images, as Kumagai and Oba's point charges (Phys. Rev. B 89, 195205) in the crystal's calculated static permittivity. Bader charges are from critic2, with the smooth valence density summed in the whole density's basins, so they can differ from all-electron ones. The warm-ups start from neutral atoms' density, which in a charged cell draws a harmless warning from VASP's mixer (BRMIX).", "definitions": "A positive shift is to a higher binding energy. It's that between two peaks of one sample, with one Fermi level, in the limit of few defects. A defect that moves the Fermi level also moves all the peaks together, which isn't counted. A charged defect's own potential is counted, with no screening by free carriers or by a nearby defect of the other sign. The initial-state part is from the Kohn–Sham core level in the ground state, and the screening part is the rest, which is negative where the electrons screen the hole better than at the reference. The final state is the one that an SCF with a closed shell reached, and there are no satellites, widths or intensities. Few atoms lie beside a dilute defect, so a shift doesn't show that its peak could be seen. A small v is a vacancy.", "lab_check": "This method missed its lab check, whose mark was a mean miss of 25%. On 36 shifts of a host's atom with one or two known bonds changed, r²SCAN's mean miss was 0.63 eV, or 56% of the measured shifts' mean size (59% in HSE06 and 52% in PBEsol). Of the 34 that were measured at 0.3 eV or more, it gave 33 the right sign and 1 almost no shift, but it gave the smaller shift of Si–H in silicon the wrong sign. All are lines of O, C, Si, Ge or As, so no metal's line was checked, and none was measured at a lone defect in a bulk crystal. They are of the same bond at a surface, at an interface or in a film, where its strain, screening and charge differ. Our shift was too large in 13 of the 14 where our defect was charged (mostly O–H), and too small in 15 of the 22 where it was neutral. On 6 shifts between two forms of a guest, mostly in heavily doped or implanted samples, r²SCAN's mean miss was 2.55 eV (89%), with every sign right. Most of that miss is from two shifts in SiO₂ between forms of opposite charge, which it made about 2.5 times too large.", "known_error": "In our tests in r²SCAN, a cell about twice as large moved 35 shifts at 16 charged defects by a mean 0.02 eV (1.5% of their mean size) and at most 0.08, and 12 shifts at 6 neutral ones by a mean 0.04 eV (6%) and at most 0.15, at a deep defect in silicon. A cutoff of 600 eV with harder PAW files for the light elements moved 20 shifts by a mean 0.01 eV (0.7%). Like atoms' core levels in the perfect cells differ by up to 0.04 eV, and mostly by under 0.01, so a shift of under 0.1 eV means little. Searching 61 defects again, with three times the random moves, found a lower state at 7 of their 183 stable charges (4%).", "notes": ["With one k-point, atoms that should be alike beside a deep defect in silicon can differ in their places and shifts, and the most shifted of them is the one given. This host's narrow gap probably gives it the same error."], "lines": [{"line": "F 1s", "atom": "F1", "which": "the defect's own F", "neighbours_in_r²SCAN": "1 Ge at 1.84 Å", "Bader_charge_in_r²SCAN_e": -0.76, "against": "the line of F_i(-1) in the same crystal", "note": "With the hole the far atoms feel only part of the charge that they do of a hole in the perfect crystal (69% in r²SCAN, 67% in HSE06 and 69% in PBEsol). So some charge may have fallen towards that hole, or another final state may lie close by, and this shift is less sure.", "shift_eV": {"r²SCAN": 2.23, "HSE06": 2.41, "PBEsol": 1.99}, "agreement_between_methods": "The three methods agree on the sign. They span 0.42 eV, or 19% of their mean size.", "parts_in_r²SCAN_eV": {"initial_state": 2.03, "screening": 0.2}, "alignment_and_images_included_in_r²SCAN_eV": 0.22, "reference_sites_in_r²SCAN": [{"neighbours": "10 Ge at 2.37 to 2.86 Å", "Bader_charge_e": -0.85}]}, {"line": "Ge 2p", "atom": "Ge2", "which": "the Ge whose bonds the defect changes most, or one of several such, which is on or near a site of its own, 1.8 Å from the nearest part of the defect", "neighbours_in_r²SCAN": "1 F at 1.84 Å and 3 Ge at 2.42 to 2.46 Å", "Bader_charge_in_r²SCAN_e": 0.52, "against": "the line of Ge in the perfect crystal", "shift_eV": {"r²SCAN": 0.78, "HSE06": 0.83, "PBEsol": 0.66}, "agreement_between_methods": "The three methods agree on the sign. They span 0.17 eV, or 22% of their mean size.", "parts_in_r²SCAN_eV": {"initial_state": 0.52, "screening": 0.26}, "alignment_and_images_included_in_r²SCAN_eV": 0.08, "reference_sites_in_r²SCAN": [{"neighbours": "4 Ge at 2.45 Å", "Bader_charge_e": 0.0}]}, {"line": "Ge 2p", "atom": "Ge5", "which": "of the Ge at and around the defect, the one with the largest initial-state shift, which is on or near a site of its own, 2.6 Å from the nearest part of the defect", "neighbours_in_r²SCAN": "3 Ge at 2.43 Å and 1 F at 2.60 Å", "Bader_charge_in_r²SCAN_e": 0.17, "against": "the line of Ge in the perfect crystal", "no_value": {"r²SCAN": "With the core hole, holes spilt into the valence band."}}], "structure_in_r²SCAN": {"shape": "One F lies between the sites, with 1 Ge at 1.84 Å. A 4-fold site of Ge is empty, 1.14 Å from the F.", "largest_force_eV_per_Å": 0.03, "triplet_above_the_closed_shell_at_this_structure_and_k_point_eV": 0.42, "nearest_and_most_shifted_atoms": {"columns": "atom, x, y and z (Å from the defect's middle), Bader charge (e), and initial-state shift (eV; F 1s and Ge 2p) from its own site in the perfect crystal, or for one of the defect's own atoms from its reference. The initial-state shifts of Ge are rough here, with the d shell frozen, which has moved them by up to 0.6 eV, or more than their size", "rows": ["F1 0.152 0.525 -0.155 -0.76 +2.03", "Ge2 1.378 1.134 -1.378 +0.52 +0.57", "Ge3 1.005 -1.912 1.369 +0.07 +0.31", "Ge4 -1.367 -1.917 -1.004 +0.07 +0.31", "Ge5 -1.654 0.955 1.660 +0.17 +0.75", "Ge6 -0.160 2.399 -2.759 -0.01 +0.04", "Ge7 2.759 2.395 0.164 -0.01 +0.04", "Ge8 -2.977 2.307 0.129 +0.00 +0.23", "Ge9 -0.124 2.307 2.982 +0.00 +0.23", "Ge10 2.653 -0.545 -2.650 -0.01 +0.17", "Ge11 -2.841 -0.554 -2.535 +0.02 +0.28", "Ge12 2.538 -0.554 2.847 +0.02 +0.28", "Ge13 -1.559 3.742 -1.265 +0.01 +0.16", "Ge14 1.268 3.742 1.562 +0.01 +0.16", "Ge15 2.615 -3.348 0.164 -0.01 +0.10", "Ge16 -0.158 -3.351 -2.613 -0.01 +0.10"]}, "references": {"F_i(-1)": "One F lies between the sites, with 10 Ge at 2.37 to 2.86 Å."}, "primitive_cell_Å": ["0.0000 2.8289 -2.8289", "-2.8285 -2.8288 0.0000", "0.0000 2.8289 2.8289"], "supercell_matrix": [[3, 6, 3], [3, 0, 3], [3, 0, -3]], "nearest_image_Å": 17}, "run_times": ["r²SCAN relaxation in VASP, with core levels and a triplet's single point, 2 runs (216 to 217 atoms): 2,688 to 4,996 s each on 16 vCPUs (AMD EPYC).", "r²SCAN relaxation of the perfect cell in VASP, with core levels (216 atoms): 403 s on 16 vCPUs (AMD EPYC).", "r²SCAN single point in VASP, and its Bader charges in critic2, 3 runs (216 to 217 atoms): 793 to 1,195 s each on 16 vCPUs (AMD EPYC).", "r²SCAN single points without a core hole and with each, in VASP, from a semilocal warm-up, 5 runs (216 to 217 atoms): 726 to 1,684 s each on 16 vCPUs (AMD EPYC, Intel Xeon).", "HSE06 single point without a core hole, in VASP, from a semilocal warm-up, 5 runs (216 to 217 atoms): 1,335 to 3,240 s each on 16 vCPUs (AMD EPYC, Intel Xeon).", "HSE06 single point with a core hole, in VASP, from a semilocal warm-up, 4 runs (216 to 217 atoms): 1,688 to 3,443 s each on 16 vCPUs (AMD EPYC, Intel Xeon).", "PBEsol single points without a core hole and with each, in VASP, from a semilocal warm-up, 4 runs (216 to 217 atoms): 379 to 703 s each on 16 vCPUs (AMD EPYC).", "PBEsol single point without a core hole, in VASP, from a semilocal warm-up (216 atoms): 180 s on 16 vCPUs (AMD EPYC)."]}